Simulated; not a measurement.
{"material": "amorphous Al₀.₆Mg₀.₄O₁.₃ on monolayer WS₂", "family": "amorphous insulators on monolayer channels", "design": {"channel": "WS2", "host": "Al", "guest": "Mg", "share": 0.4, "nitrogen": 0}, "what": "one cell of amorphous Al₀.₆Mg₀.₄O₁.₃", "formula": "Al34Mg23O74", "method": "Quenched from the melt with the learned potential PET-MAD, which also gave the vibrations, and relaxed with its cell in r²SCAN (our DFT code). The gap with vibrations is from one snapshot, so its difference from the gap at rest is noisy. A gap is at Γ. It passes over one filled level for every 20 anions, and up to as many empty ones that are spread over fewer than ten atoms. The optical permittivity is from r²SCAN in VASP.", "check_against_measurements": {"summary": "This method failed its check, against 20 barriers for holes by photoemission on MoS₂ and WS₂ of one or more layers. A change of insulator was 1.31 eV off (root mean square), where 0.5 was allowed and predicting no change gives 1.28. The values were 1.0 eV off, and the worst, one each of TiO₂ and ZnO, 2.5 eV. Three changes of channel on silica were 0.95 eV off, against 0.57. Six conduction edges by internal photoemission were from 0.4 eV too low to 1.4 eV too high. These figures are from before hydrogen was tethered to the anions in the melt. The channel's gap, which the barrier for electrons subtracts, is unchecked, as are the density, the permittivity and the bonds.", "properties": {}}, "caveats": ["By our own rule, a cell is partly crystallised if its cations' strongest Bragg peak is over half a perfect crystal's. Glassy ones have 0.15 to 0.4 of it, and some lie between.", "The hybrid's gaps of these glasses can miss those of real films by about 2 eV either way. Silica's is 9.9 eV against a measured 8.9 (Afanas'ev and Stesmans, 2000)."], "quench_ps": 14.7, "partly_crystallised": false, "density_g_cm3": 2.858, "optical_permittivity_zz": 2.663, "gap_ev": {"r2scan": 3.952, "hse06": 5.003, "dielectric_dependent_pbe0": 6.977, "dielectric_dependent_pbe0_with_vibrations": 6.869}, "cations": {"Al": {"anions_around": 4.235, "median_bond_angstrom": 1.775}, "Mg": {"anions_around": 4.652, "median_bond_angstrom": 2.043}}, "largest_force_left_ev_angstrom": 0.072, "structure_from_learned_potential": {"lattice_angstrom": [[11.576, 0.0, 0.0], [0.0, 11.576, 0.0], [0.0, 0.0, 11.576]], "sites_fractional": [["Al", 0.5921, 0.0109, 0.2968], ["Al", 0.667, 0.939, 0.8026], ["Mg", 0.6864, 0.6563, 0.8029], ["O", 0.7503, 0.2764, 0.2597], ["O", 0.3162, 0.2203, 0.4081], ["Al", 0.8389, 0.3267, 0.1445], ["Al", 0.8594, 0.5509, 0.9792], ["Al", 0.1998, 0.5913, 0.3668], ["Mg", 0.4823, 0.26, 0.36], ["O", 0.4996, 0.0942, 0.3803], ["O", 0.9474, 0.5377, 0.625], ["Al", 0.6011, 0.2968, 0.602], ["O", 0.6944, 0.4759, 0.9431], ["O", 0.5869, 0.5681, 0.1367], ["O", 0.6634, 0.0539, 0.9044], ["O", 0.5848, 0.8045, 0.0793], ["O", 0.0918, 0.9551, 0.1281], ["O", 0.0614, 0.9252, 0.495], ["Mg", 0.2778, 0.683, 0.1277], ["O", 0.8541, 0.633, 0.8429], ["Al", 0.9267, 0.5787, 0.482], ["O", 0.3283, 0.4571, 0.8058], ["Mg", 0.0644, 0.4878, 0.1464], ["O", 0.7293, 0.2713, 0.7834], ["O", 0.5231, 0.8764, 0.2765], ["Al", 0.8061, 0.1352, 0.2825], ["O", 0.4148, 0.6887, 0.2265], ["O", 0.8284, 0.4788, 0.1353], ["O", 0.4515, 0.7977, 0.5151], ["Mg", 0.1186, 0.8136, 0.7509], ["O", 0.1021, 0.6328, 0.7771], ["Mg", 0.8364, 0.0837, 0.9905], ["O", 0.246, 0.6121, 0.9794], ["Al", 0.4356, 0.3094, 0.0649], ["O", 0.9879, 0.3251, 0.1838], ["Mg", 0.7785, 0.8374, 0.3657], ["Mg", 0.8012, 0.7996, 0.6098], ["Mg", 0.4426, 0.8962, 0.1032], ["O", 0.5454, 0.9079, 0.7142], ["O", 0.4258, 0.4518, 0.0112], ["Al", 0.5605, 0.7336, 0.214], ["Al", 0.174, 0.2539, 0.0618], ["O", 0.5057, 0.3552, 0.4946], ["O", 0.6257, 0.0672, 0.1621], ["Mg", 0.8548, 0.2406, 0.6694], ["Al", 0.5802, 0.099, 0.0261], ["O", 0.1851, 0.1834, 0.1948], ["O", 0.5476, 0.2426, 0.9875], ["O", 0.9125, 0.1962, 0.3861], ["Al", 0.0195, 0.3269, 0.8776], ["Al", 0.2706, 0.4638, 0.9552], ["Al", 0.3434, 0.1001, 0.9234], ["O", 0.289, 0.8416, 0.0778], ["Al", 0.3523, 0.0721, 0.4145], ["Mg", 0.3796, 0.8144, 0.3534], ["Al", 0.9401, 0.9412, 0.1672], ["O", 0.7316, 0.0292, 0.3616], ["Al", 0.0045, 0.0747, 0.4706], ["O", 0.5315, 0.5971, 0.848], ["O", 0.3166, 0.4831, 0.3791], ["Al", 0.3291, 0.7269, 0.5665], ["O", 0.8483, 0.8946, 0.049], ["O", 0.7738, 0.9498, 0.696], ["Al", 0.0404, 0.2283, 0.2915], ["O", 0.7153, 0.8149, 0.8762], ["O", 0.2334, 0.3499, 0.6164], ["Al", 0.5579, 0.5276, 0.9856], ["O", 0.3989, 0.1488, 0.7895], ["Al", 0.179, 0.9732, 0.5861], ["Al", 0.1743, 0.9043, 0.0077], ["O", 0.061, 0.0741, 0.3254], ["Al", 0.5759, 0.815, 0.5934], ["Al", 0.4548, 0.5138, 0.7461], ["O", 0.4469, 0.0282, 0.0053], ["O", 0.582, 0.1454, 0.6358], ["O", 0.742, 0.2895, 0.5491], ["Mg", 0.0737, 0.1008, 0.8401], ["O", 0.2647, 0.7128, 0.4298], ["O", 0.6812, 0.8765, 0.5035], ["O", 0.4342, 0.3369, 0.2159], ["O", 0.3262, 0.0193, 0.5534], ["Al", 0.7244, 0.8064, 0.0278], ["O", 0.5389, 0.561, 0.3982], ["O", 0.2095, 0.3981, 0.0972], ["O", 0.005, 0.5879, 0.0211], ["O", 0.2929, 0.976, 0.3098], ["O", 0.2136, 0.0231, 0.9207], ["O", 0.698, 0.6995, 0.2827], ["Mg", 0.6902, 0.6135, 0.4473], ["Al", 0.1951, 0.2629, 0.4998], ["O", 0.9976, 0.2419, 0.7567], ["O", 0.944, 0.7986, 0.7143], ["Mg", 0.4577, 0.5183, 0.2504], ["Mg", 0.578, 0.2028, 0.8119], ["Mg", 0.45, 0.0405, 0.664], ["O", 0.0893, 0.9824, 0.7141], ["O", 0.0639, 0.2133, 0.971], ["O", 0.0874, 0.8044, 0.9258], ["Mg", 0.3522, 0.3027, 0.7257], ["Mg", 0.7181, 0.0464, 0.5489], ["O", 0.8838, 0.083, 0.1646], ["O", 0.3955, 0.58, 0.6117], ["O", 0.1205, 0.3245, 0.3802], ["O", 0.1304, 0.1317, 0.5395], ["O", 0.2403, 0.822, 0.6422], ["Mg", 0.909, 0.8378, 0.8938], ["O", 0.6634, 0.693, 0.6359], ["Mg", 0.0194, 0.7865, 0.4098], ["Mg", 0.8088, 0.3396, 0.4087], ["O", 0.8169, 0.5041, 0.4109], ["Al", 0.7633, 0.3436, 0.9078], ["Al", 0.7366, 0.5906, 0.1766], ["O", 0.9253, 0.0105, 0.8587], ["O", 0.9246, 0.8549, 0.286], ["Mg", 0.2646, 0.3386, 0.279], ["O", 0.0607, 0.6137, 0.4249], ["O", 0.1374, 0.4193, 0.8795], ["Al", 0.9548, 0.6383, 0.732], ["O", 0.7923, 0.2479, 0.0223], ["Al", 0.1725, 0.0332, 0.2363], ["Al", 0.4347, 0.4925, 0.4824], ["Al", 0.1088, 0.647, 0.932], ["O", 0.9002, 0.4128, 0.9106], ["O", 0.8961, 0.0795, 0.5851], ["Al", 0.9291, 0.9816, 0.7049], ["O", 0.5176, 0.3722, 0.7155], ["O", 0.862, 0.7216, 0.4754], ["O", 0.1702, 0.5978, 0.2213], ["O", 0.3157, 0.2315, 0.0003], ["O", 0.7813, 0.6701, 0.055], ["Mg", 0.1715, 0.4725, 0.7203]]}, "structure_after_r2scan": {"lattice_angstrom": [[11.631, 0.098, -0.115], [0.098, 11.371, -0.196], [-0.115, -0.196, 11.694]], "sites_fractional": [["Al", 0.5902, 0.0102, 0.2961], ["Al", 0.6681, 0.9391, 0.8016], ["Mg", 0.6863, 0.6531, 0.8], ["O", 0.752, 0.2787, 0.2602], ["O", 0.3151, 0.2199, 0.4102], ["Al", 0.8411, 0.3266, 0.1487], ["Al", 0.8628, 0.5548, 0.9783], ["Al", 0.1996, 0.5918, 0.3685], ["Mg", 0.4785, 0.2589, 0.3607], ["O", 0.499, 0.0921, 0.3842], ["O", 0.9403, 0.5379, 0.6208], ["Al", 0.5973, 0.2935, 0.6037], ["O", 0.695, 0.4781, 0.9411], ["O", 0.5893, 0.5684, 0.1345], ["O", 0.6654, 0.0545, 0.9069], ["O", 0.5851, 0.8039, 0.0774], ["O", 0.0892, 0.9547, 0.1272], ["O", 0.0665, 0.9236, 0.4901], ["Mg", 0.2737, 0.6862, 0.1313], ["O", 0.8577, 0.6366, 0.8436], ["Al", 0.9276, 0.5792, 0.4794], ["O", 0.3291, 0.4602, 0.8079], ["Mg", 0.063, 0.4929, 0.148], ["O", 0.7305, 0.2677, 0.7852], ["O", 0.5221, 0.8746, 0.2749], ["Al", 0.8048, 0.1346, 0.2847], ["O", 0.4154, 0.6854, 0.2238], ["O", 0.835, 0.4808, 0.1341], ["O", 0.4531, 0.7985, 0.5146], ["Mg", 0.1204, 0.8136, 0.7506], ["O", 0.1001, 0.63, 0.7768], ["Mg", 0.8381, 0.0832, 0.9903], ["O", 0.244, 0.6143, 0.9818], ["Al", 0.4353, 0.3103, 0.0662], ["O", 0.9892, 0.3245, 0.189], ["Mg", 0.7795, 0.8388, 0.3641], ["Mg", 0.8018, 0.7992, 0.6063], ["Mg", 0.4431, 0.8993, 0.1009], ["O", 0.5468, 0.9056, 0.7142], ["O", 0.4258, 0.4545, 0.0142], ["Al", 0.5601, 0.731, 0.2079], ["Al", 0.1761, 0.2531, 0.0642], ["O", 0.5056, 0.3553, 0.4966], ["O", 0.6151, 0.0672, 0.1633], ["Mg", 0.8538, 0.2381, 0.6712], ["Al", 0.5795, 0.0984, 0.0252], ["O", 0.1919, 0.181, 0.1934], ["O", 0.5476, 0.2442, 0.9889], ["O", 0.9114, 0.1958, 0.3902], ["Al", 0.0219, 0.3277, 0.8776], ["Al", 0.2711, 0.4633, 0.9568], ["Al", 0.3428, 0.0983, 0.9204], ["O", 0.289, 0.8463, 0.0809], ["Al", 0.3528, 0.0697, 0.4173], ["Mg", 0.3821, 0.811, 0.353], ["Al", 0.94, 0.9398, 0.1658], ["O", 0.7306, 0.0281, 0.3588], ["Al", 0.0055, 0.0731, 0.4701], ["O", 0.5309, 0.5989, 0.8488], ["O", 0.3163, 0.4821, 0.3796], ["Al", 0.3325, 0.7308, 0.5666], ["O", 0.8474, 0.8965, 0.0455], ["O", 0.7726, 0.9521, 0.6975], ["Al", 0.0362, 0.2305, 0.2978], ["O", 0.7141, 0.8143, 0.8747], ["O", 0.2354, 0.3509, 0.6179], ["Al", 0.5574, 0.5282, 0.9835], ["O", 0.3968, 0.147, 0.7904], ["Al", 0.1786, 0.974, 0.5869], ["Al", 0.1737, 0.906, 0.0081], ["O", 0.0652, 0.077, 0.3263], ["Al", 0.5789, 0.8137, 0.5913], ["Al", 0.4518, 0.5154, 0.7467], ["O", 0.4489, 0.0255, 0.9978], ["O", 0.5775, 0.1426, 0.6371], ["O", 0.7371, 0.2817, 0.5509], ["Mg", 0.0732, 0.0988, 0.8417], ["O", 0.2666, 0.7147, 0.4311], ["O", 0.6803, 0.8756, 0.5023], ["O", 0.4327, 0.3345, 0.2168], ["O", 0.3241, 0.0193, 0.5531], ["Al", 0.7227, 0.8089, 0.0248], ["O", 0.5384, 0.5589, 0.3966], ["O", 0.208, 0.4014, 0.0987], ["O", 0.0068, 0.5919, 0.0213], ["O", 0.2932, 0.9724, 0.3114], ["O", 0.2136, 0.0215, 0.9209], ["O", 0.6975, 0.6995, 0.2814], ["Mg", 0.6894, 0.6145, 0.4415], ["Al", 0.1946, 0.2634, 0.5006], ["O", 0.9969, 0.2388, 0.7577], ["O", 0.9437, 0.7985, 0.7121], ["Mg", 0.4591, 0.516, 0.2483], ["Mg", 0.5786, 0.2052, 0.8138], ["Mg", 0.4482, 0.0365, 0.6645], ["O", 0.0876, 0.9824, 0.7118], ["O", 0.0651, 0.216, 0.9719], ["O", 0.0872, 0.8059, 0.9238], ["Mg", 0.353, 0.3012, 0.7262], ["Mg", 0.7156, 0.0478, 0.5496], ["O", 0.8819, 0.0843, 0.1669], ["O", 0.3983, 0.5821, 0.612], ["O", 0.1199, 0.3272, 0.3838], ["O", 0.1284, 0.1346, 0.5421], ["O", 0.2434, 0.8243, 0.6465], ["Mg", 0.9069, 0.8359, 0.8911], ["O", 0.6682, 0.6905, 0.6326], ["Mg", 0.0195, 0.7848, 0.4038], ["Mg", 0.8026, 0.3382, 0.4153], ["O", 0.8169, 0.5031, 0.409], ["Al", 0.7669, 0.3438, 0.909], ["Al", 0.7389, 0.5922, 0.1725], ["O", 0.9265, 0.0097, 0.8591], ["O", 0.9228, 0.8557, 0.2828], ["Mg", 0.2622, 0.3348, 0.2816], ["O", 0.0624, 0.6099, 0.4278], ["O", 0.1401, 0.4181, 0.8781], ["Al", 0.9534, 0.6375, 0.7309], ["O", 0.7953, 0.2505, 0.0228], ["Al", 0.1742, 0.0321, 0.2365], ["Al", 0.4364, 0.4949, 0.4806], ["Al", 0.1074, 0.6467, 0.9313], ["O", 0.9013, 0.4141, 0.9087], ["O", 0.8958, 0.0722, 0.5821], ["Al", 0.9284, 0.9802, 0.7055], ["O", 0.5164, 0.3703, 0.718], ["O", 0.8657, 0.7256, 0.4705], ["O", 0.1665, 0.6069, 0.2256], ["O", 0.3157, 0.2331, 0.9993], ["O", 0.7814, 0.6721, 0.0549], ["Mg", 0.173, 0.4719, 0.7234]]}, "run_times": ["r²SCAN and HSE06 on the channel in our DFT code, 2 runs (3 to 12 atoms): 22 to 28 s each on 16 vCPUs (AMD EPYC, Intel Xeon).", "melt, quench and vibrations of the glass with PET-MAD, 6 runs (131 atoms): 1,795 to 3,274 s each on 4 vCPUs (AMD EPYC, Intel Xeon).", "r²SCAN relaxation of the glass in our DFT code, 6 runs (131 atoms): 74 to 202 s each on 16 vCPUs (AMD EPYC, Intel Xeon).", "levels of the glass in our DFT code, once with HSE06 and twice with dielectric-dependent PBE0, 6 runs (131 atoms): 227 to 406 s each on 16 vCPUs (AMD EPYC).", "melt and quench of the film with PET-MAD, 16 runs (150 atoms): 1,201 to 4,047 s each on 4 vCPUs (AMD EPYC, Intel Xeon).", "relaxation of the sheet on the film with PET-MAD and D3, 16 runs (186 atoms): 597 to 1,230 s each on 4 vCPUs (AMD EPYC).", "r²SCAN+rVV10 relaxation of the stack in our DFT code, 16 runs (186 atoms): 49 to 216 s each on 16 vCPUs (AMD EPYC, Intel Xeon)."]}